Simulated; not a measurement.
{"formula": "Tm2CdGe2", "space_group": "P4/mbm", "property": "band gap", "method": {"name": "HSE06, without phonons or spin–orbit coupling", "program": "our DFT code", "known_error": "In our tests HSE06 closed several narrow gaps, of up to 0.3 eV, and an optical one of 0.75 eV. A zero can also be false where the real crystal has a lower symmetry."}, "notes": ["The remaining notes are on the crystal's structure and ground state.", "Tm is calculated as trivalent, with its 4f electrons held in the core, so their moment and levels are left out. Its PAW file is pslibrary's, regenerated with an added f projector that was set by agreement with VASP."], "values": {"band_gap_eV": 0.0}, "structure": {"cell": {"a": 7.195, "c": 4.122}, "sites": [["Tm", "4g", 0.178, 0.678, 0], ["Cd", "2b", 0, 0, 0.5], ["Ge", "4h", 0.3779, 0.8779, 0.5]], "relaxed_in": "r²SCAN", "starting_structure": "a calculated one from the Materials Project"}, "ground_state": {"method": "r²SCAN", "program": "our DFT code", "energy_above_hull_meV_per_atom": 0, "band_gap_eV": 0.0, "magnetic_order_without_4f_moments": "none"}, "run_times": {"this_property": ["Our DFT code, HSE06 single point with band energies (10 atoms, 64 k-points, bands at 6 k-points): 2.5 min on 16 vCPUs (AMD EPYC)."]}}